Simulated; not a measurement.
{"material": "amorphous SiO₂/largely crystalline HfO₂ with an oxide layer of 75% Y and 25% Sr", "family": "dipole layers between amorphous silica and largely crystalline hafnia", "design": {"dopant": "Sr", "codopant": "Y", "share": 75}, "added_cations_1e14_per_cm2": {"Sr": 1.81, "Y": 5.44}, "method": "Learned potentials made this structure. NEP89 quenched the two films, and PET-MAD relaxed them, and then, with every mass set to 25 u, melted the middle of the stack at 5000 K, held it at 3200 K for 4.5 ps, cooled it to 1400 K in 9 ps and then to 100 K, and relaxed it. r²SCAN at 500 eV (PAW, Γ point, dipole correction) then relaxed it for up to 12 steps, towards 0.12 eV/Å. Atoms tagged 0 stayed where the potentials put them, and those tagged 2 moved as one body. The undoped stacks' and crystalline oxides' values were calculated beforehand in the DFT code, with the same PAW files. A threshold shift is the vacuum step of a blank, which is the same stack with a layer of HfO₂, less this stack's.", "check_against_measurements": "This method missed its check: for six elements, differences between mean shifts were 0.32 V off, where 0.25 was allowed and predicting no change gives 0.44. That supports a large change's direction, and not its size. The other quantities are unchecked. Measured with Sr alone, in other stacks: the most negative of five caps of unknown dose (Kirsch et al., Applied Physics Letters, 2008), whose shifts were 0.25 to 0.6 V in size (Sivasubramani et al., VLSI Symposium 2007). Measured with Y alone, in other stacks: −0.14 V for 0.1 nm of its oxide, and −0.22 V for 0.7 nm (Zheng et al., IEEE Transactions on Electron Devices, 2022).", "limits": "There is no silicon channel, gate metal or fixed charge, and the layer was put at the interface by hand. The potentials have no explicit long-range electrostatics. PET-MAD's energies favour large dipoles more than r²SCAN's do, so it probably exaggerates differences between layers. The slab's free faces can set its gap. The melt's height is fixed by an assumed volume for each oxide, which the added thickness mostly repeats.", "note": "This is one small glass. Its step scatters from glass to glass by 0.6 to 1.2 V, depending on the layer, so only the mean of many is a prediction. A state's shares are as the DFT code divides it among the atoms, and another division would give other shares.", "zero_of_the_shifts": "The blank only adds HfO₂ to HfO₂, which should shift nothing, yet its vacuum step lies 0.26 ± 0.05 V from that of the stack with no layer, for an unknown cause. So the zero of these shifts is unsure by about that much, and those from the blank were mostly more negative than the measured ones.", "threshold_shift_of_all_cells_V": {"mean": -0.587, "standard_error": 0.08, "cells": 128, "mean_from_the_stack_with_no_layer": -0.322}, "r2SCAN": {"vacuum_step_hafnia_less_silica_eV": -3.113, "slab_gap_eV": 2.221, "highest_filled_state_shares": {"O": 0.94, "Si": 0.05, "Hf": 0.0, "Y": 0.0, "Sr": 0.01}, "lowest_empty_state_shares": {"O": 0.39, "Si": 0.0, "Hf": 0.61, "Y": 0.0, "Sr": 0.0}, "threshold_shift_V": 1.824, "largest_force_left_eV_per_angstrom": 0.071, "dopants": {"Sr": {"effective_coordination_number": 5.07, "oxygen_bond_angstrom": 2.528, "share_of_its_oxygens_on_Si": 0.75, "share_of_its_oxygens_on_Hf": 0.25}, "Y": {"effective_coordination_number": 5.15, "oxygen_bond_angstrom": 2.268, "share_of_its_oxygens_on_Si": 0.62, "share_of_its_oxygens_on_Hf": 0.33}}, "Si_O_Si_bridges": 41, "oxygens_on_one_Si": 14, "O_O_bonds": 0}, "structure_from_the_learned_potentials": {"cell_angstrom": [10.5, 10.5, 29.0], "elements": "O O O Si O Si Si Si Si O O O Si O O Si O O Si O Si O O Si O Si O Si O Si O O O O O Si O O Si O Si O O O O O O Si O O O O O O O Si O Si Si Si Si O Si O O O O O Si O O O O Hf O Hf Hf O O O O O O O O O Hf Hf O O O Hf O Hf O O O O Hf O Hf O O O Hf O Hf Hf O O O O Hf Hf Hf O Hf Hf O Hf O O O Hf Hf Hf O O O Hf O Hf O O O O O O O O Hf O O O O Y O Y Y O Y O Sr O Y O O Y O Sr O O O", "tags": "1010011110010111110000110000100011111101010100100001000111101011010101002212212212222111212111222221221121112122122111121111221212211121211112221111111111111111111", "positions_angstrom": [[2.714, 4.882, 10.277], [8.64, 5.703, 7.486], [2.207, 9.797, 9.074], [5.654, 4.928, 6.676], [6.681, 10.021, 8.786], [5.86, 0.934, 9.091], [0.276, 3.044, 13.515], [2.161, 5.298, 13.758], [1.554, 4.781, 9.22], [6.353, 4.644, 8.123], [8.553, 8.902, 7.368], [5.111, 10.044, 12.099], [1.719, 0.686, 8.467], [8.083, 4.332, 9.923], [0.841, 8.436, 13.235], [0.197, 2.558, 10.569], [9.618, 4.19, 13.621], [1.241, 1.579, 9.754], [2.967, 1.622, 5.898], [2.766, 3.223, 5.587], [8.082, 9.222, 8.865], [2.188, 3.916, 7.956], [7.791, 7.879, 9.83], [4.626, 8.521, 11.733], [8.873, 7.211, 5.339], [7.969, 4.474, 8.333], [9.904, 9.843, 5.327], [2.728, 4.519, 6.541], [9.941, 7.319, 11.35], [0.227, 0.651, 5.868], [0.451, 7.987, 6.709], [4.494, 1.259, 5.405], [7.125, 3.475, 12.194], [6.762, 1.984, 9.998], [0.252, 3.94, 9.765], [2.768, 8.327, 9.398], [4.455, 0.831, 9.763], [8.231, 8.937, 12.393], [8.563, 2.838, 5.945], [4.238, 8.318, 10.159], [8.208, 5.837, 5.915], [5.947, 7.604, 12.259], [2.876, 1.287, 7.492], [9.17, 2.151, 10.878], [8.455, 3.114, 7.559], [5.592, 3.574, 5.811], [1.633, 3.756, 14.178], [9.53, 8.482, 6.155], [0.432, 0.506, 7.484], [6.58, 5.996, 5.868], [1.726, 0.815, 5.206], [3.752, 5.041, 13.505], [4.114, 5.325, 6.802], [0.811, 6.047, 8.495], [7.326, 1.817, 5.53], [8.86, 8.425, 10.955], [6.006, 1.147, 14.238], [4.752, 0.592, 13.303], [7.16, 8.092, 13.312], [1.43, 6.865, 7.243], [7.754, 2.97, 10.784], [1.761, 5.754, 6.092], [0.975, 7.428, 11.935], [1.306, 5.911, 12.492], [8.563, 4.352, 5.26], [3.507, 7.934, 12.71], [5.712, 1.647, 7.644], [1.781, 7.79, 10.575], [5.797, 2.002, 6.073], [9.249, 9.712, 9.957], [2.737, 7.598, 7.873], [9.898, 2.016, 5.564], [8.304, 3.039, 21.981], [9.778, 10.038, 23.365], [9.544, 10.12, 17.855], [9.78, 3.038, 23.365], [1.941, 8.288, 22.262], [7.053, 8.269, 20.149], [0.574, 4.786, 23.733], [3.054, 6.538, 21.978], [10.07, 1.77, 14.207], [5.775, 6.54, 21.784], [8.633, 1.29, 23.794], [3.382, 4.788, 23.792], [8.302, 6.542, 21.982], [3.407, 4.492, 16.381], [5.675, 2.888, 19.646], [3.019, 8.141, 18.282], [0.573, 8.289, 23.736], [6.908, 6.666, 17.973], [5.774, 10.039, 21.784], [5.915, 9.995, 19.706], [1.339, 4.776, 20.032], [0.428, 6.655, 19.669], [0.528, 3.038, 21.777], [5.822, 1.288, 23.741], [3.056, 3.039, 21.977], [8.634, 8.291, 23.794], [4.528, 3.037, 23.368], [3.836, 8.563, 16.56], [7.191, 1.29, 22.269], [3.381, 1.289, 23.791], [2.033, 10.072, 18.179], [9.748, 1.18, 19.788], [7.193, 4.789, 22.268], [7.725, 6.607, 13.703], [5.763, 6.684, 19.616], [0.425, 10.054, 19.525], [0.525, 10.037, 21.778], [4.017, 6.208, 18.791], [0.526, 6.539, 21.779], [8.634, 4.791, 23.793], [8.475, 8.183, 18.032], [7.189, 8.29, 22.271], [1.943, 4.787, 22.262], [1.754, 1.32, 20.12], [2.713, 4.779, 18.068], [3.004, 1.462, 18.266], [9.307, 6.078, 18.671], [4.525, 10.038, 23.368], [1.751, 8.279, 20.112], [3.915, 10.184, 14.386], [6.918, 9.891, 17.944], [7.957, 4.746, 17.908], [1.942, 1.289, 22.261], [9.778, 6.539, 23.365], [9.765, 8.362, 19.626], [5.823, 4.788, 23.738], [1.553, 2.924, 18.008], [4.526, 6.537, 23.368], [5.777, 3.038, 21.783], [8.306, 1.308, 18.18], [6.639, 4.794, 20.008], [8.529, 4.67, 16.071], [3.38, 8.288, 23.79], [4.595, 0.994, 19.429], [0.573, 1.289, 23.733], [7.058, 1.275, 20.065], [1.604, 6.64, 18.011], [9.24, 3.252, 18.541], [0.386, 2.879, 19.665], [3.053, 10.039, 21.978], [8.302, 10.04, 21.981], [5.821, 8.288, 23.743], [3.931, 1.928, 12.96], [5.519, 10.219, 15.944], [0.899, 2.676, 12.029], [7.884, 2.856, 14.572], [5.968, 5.252, 12.991], [8.049, 1.33, 16.223], [4.136, 3.094, 14.939], [4.578, 8.537, 19.488], [9.31, 10.071, 14.988], [6.758, 2.994, 18.009], [9.65, 6.098, 14.818], [3.878, 3.391, 19.039], [6.063, 4.041, 14.683], [2.66, 8.364, 14.544], [1.658, 6.313, 14.941], [3.473, 2.676, 10.757], [6.84, 8.97, 14.614], [4.083, 1.434, 16.631], [9.216, 7.813, 16.274]]}, "structure_after_r2SCAN": {"cell_angstrom": [10.5, 10.5, 29.0], "elements": "O O O Si O Si Si Si Si O O O Si O O Si O O Si O Si O O Si O Si O Si O Si O O O O O Si O O Si O Si O O O O O O Si O O O O O O O Si O Si Si Si Si O Si O O O O O Si O O O O Hf O Hf Hf O O O O O O O O O Hf Hf O O O Hf O Hf O O O O Hf O Hf O O O Hf O Hf Hf O O O O Hf Hf Hf O Hf Hf O Hf O O O Hf Hf Hf O O O Hf O Hf O O O O O O O O Hf O O O O Y O Y Y O Y O Sr O Y O O Y O Sr O O O", "tags": "1010011110010111110000110000100011111101010100100001000111101011010101002212212212222111212111222221221121112122122111121111221212211121211112221111111111111111111", "positions_angstrom": [[2.757, 4.978, 10.23], [8.64, 5.703, 7.486], [2.232, 9.805, 9.084], [5.654, 4.928, 6.676], [6.681, 10.021, 8.786], [5.872, 0.928, 9.08], [0.506, 2.956, 13.44], [2.395, 5.24, 13.632], [1.582, 4.807, 9.209], [6.353, 4.644, 8.123], [8.553, 8.902, 7.368], [5.343, 9.919, 11.954], [1.719, 0.686, 8.467], [8.115, 4.296, 9.921], [0.887, 8.337, 13.194], [0.292, 2.567, 10.553], [9.796, 4.042, 13.438], [1.296, 1.598, 9.723], [2.967, 1.622, 5.898], [2.766, 3.223, 5.587], [8.082, 9.222, 8.865], [2.188, 3.916, 7.956], [7.824, 7.847, 9.8], [4.772, 8.424, 11.616], [8.873, 7.211, 5.339], [7.969, 4.474, 8.333], [9.904, 9.843, 5.327], [2.728, 4.519, 6.541], [10.026, 7.227, 11.26], [0.227, 0.651, 5.868], [0.451, 7.987, 6.709], [4.494, 1.259, 5.405], [7.266, 3.349, 12.169], [6.859, 1.922, 9.965], [0.3, 3.97, 9.804], [2.821, 8.335, 9.361], [4.491, 0.847, 9.797], [8.365, 8.862, 12.324], [8.563, 2.838, 5.945], [4.318, 8.275, 10.06], [8.208, 5.837, 5.915], [6.079, 7.474, 12.139], [2.876, 1.287, 7.492], [9.285, 2.108, 10.875], [8.455, 3.114, 7.559], [5.592, 3.574, 5.811], [1.82, 3.728, 14.108], [9.53, 8.482, 6.155], [0.432, 0.506, 7.484], [6.58, 5.996, 5.868], [1.726, 0.815, 5.206], [3.939, 4.905, 13.255], [4.114, 5.325, 6.802], [0.811, 6.047, 8.495], [7.326, 1.817, 5.53], [8.959, 8.352, 10.867], [6.216, 1.044, 14.03], [4.952, 0.512, 13.096], [7.298, 7.949, 13.18], [1.43, 6.865, 7.243], [7.859, 2.894, 10.734], [1.761, 5.754, 6.092], [1.049, 7.357, 11.867], [1.376, 5.849, 12.463], [8.563, 4.352, 5.26], [3.647, 7.884, 12.618], [5.712, 1.647, 7.644], [1.865, 7.798, 10.564], [5.797, 2.002, 6.073], [9.303, 9.673, 9.92], [2.737, 7.598, 7.873], [9.898, 2.016, 5.564], [8.601, 2.882, 21.7], [10.075, 9.881, 23.084], [9.853, 9.976, 17.585], [10.077, 2.881, 23.084], [2.238, 8.131, 21.981], [7.366, 8.114, 19.88], [0.871, 4.629, 23.452], [3.351, 6.381, 21.696], [10.376, 1.656, 14.134], [6.072, 6.383, 21.503], [8.93, 1.132, 23.513], [3.678, 4.631, 23.511], [8.599, 6.384, 21.7], [3.71, 4.406, 16.145], [5.976, 2.73, 19.36], [3.326, 7.979, 18.048], [0.87, 8.132, 23.455], [7.202, 6.517, 17.703], [6.071, 9.881, 21.503], [6.227, 9.84, 19.428], [1.634, 4.621, 19.776], [0.719, 6.5, 19.387], [0.824, 2.88, 21.496], [6.119, 1.131, 23.46], [3.353, 2.881, 21.696], [8.93, 8.133, 23.513], [4.825, 2.88, 23.086], [4.126, 8.47, 16.351], [7.488, 1.132, 21.988], [3.677, 1.132, 23.51], [2.333, 9.922, 17.922], [10.056, 1.032, 19.509], [7.49, 4.632, 21.986], [7.918, 6.48, 13.519], [6.072, 6.532, 19.337], [0.719, 9.904, 19.232], [0.822, 9.88, 21.497], [4.318, 6.062, 18.545], [0.822, 6.382, 21.498], [8.931, 4.634, 23.512], [8.764, 8.044, 17.749], [7.486, 8.132, 21.99], [2.24, 4.629, 21.981], [2.048, 1.179, 19.856], [3.014, 4.637, 17.825], [3.288, 1.32, 18.021], [9.601, 5.92, 18.411], [4.822, 9.881, 23.087], [2.054, 8.126, 19.849], [4.099, 10.145, 14.202], [7.228, 9.728, 17.683], [8.245, 4.606, 17.636], [2.239, 1.132, 21.98], [10.075, 6.382, 23.084], [10.078, 8.21, 19.33], [6.119, 4.63, 23.457], [1.844, 2.782, 17.738], [4.822, 6.38, 23.087], [6.074, 2.88, 21.502], [8.608, 1.155, 17.892], [6.939, 4.638, 19.743], [8.808, 4.567, 15.823], [3.677, 8.131, 23.509], [4.913, 0.83, 19.13], [0.87, 1.132, 23.452], [7.364, 1.121, 19.794], [1.903, 6.49, 17.756], [9.534, 3.102, 18.26], [0.672, 2.736, 19.378], [3.35, 9.881, 21.697], [8.599, 9.882, 21.7], [6.118, 8.131, 23.462], [4.143, 1.854, 12.762], [5.758, 10.12, 15.729], [1.107, 2.624, 11.956], [8.077, 2.754, 14.376], [6.149, 5.136, 12.86], [8.284, 1.156, 15.965], [4.371, 2.956, 14.735], [4.894, 8.381, 19.23], [9.547, 9.918, 14.603], [7.044, 2.85, 17.728], [9.907, 6.001, 14.513], [4.171, 3.234, 18.796], [6.27, 3.958, 14.576], [2.81, 8.363, 14.432], [1.996, 6.281, 14.816], [3.545, 2.763, 10.657], [6.982, 8.787, 14.497], [4.344, 1.34, 16.4], [9.499, 7.679, 16.006]]}, "run_times": ["melt and quench of 2 cells with the learned potential PET-MAD, 64 runs (163 atoms): 2,223 to 6,086 s each on 4 vCPUs (AMD EPYC, Intel Xeon).", "r²SCAN relaxation, 128 runs (163 atoms): 107 to 1,267 s each on 16 vCPUs (AMD EPYC, Intel Xeon).", "HSE06 single point, 4 runs (163 atoms): 440 to 743 s each on 16 vCPUs (AMD EPYC)."]}